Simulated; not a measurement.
{"formula": "Ni2Pt6Au", "space_group": "C2/m", "property": "relaxed structure and formation energy", "method": {"name": "r²SCAN", "program": "dft", "known_error": "On magnetic metals in our tests, it missed measured formation enthalpies by 0.08 eV per atom and volumes by 2% on average. Its competing phases and elements may have used any of our builds. Put on one zero, their energies agreed within 0.13 meV per atom in nine of ten, but about one magnetic run in fifty ended in another state."}, "notes": ["A learned potential took the relaxation's first steps, and DFT finished it. No distortion of lower symmetry was looked for, except any that an order of spins or orbitals brings, so the crystal may be unstable against one.", "The values with spin–orbit coupling rest on a further run, with no atom moved and the spins started along c. All the others leave it out.", "The hull is built from a list of measured and predicted phases of these elements, in the same method. Most of those were relaxed by a learned potential and then loosely by DFT, which in a few left the potential's cell as it was.", "In our tests the cohesive energies of 22 transition metals missed by 0.4 eV per atom on average, and a compound carries its elements' errors in proportion.", "The states at the Fermi level are averaged over about 0.1 eV.", "A label such as Pt1 counts that element's sites, in the structure's order.", "The formation energy is relative to ferromagnetic fcc Ni, fcc Pt and fcc Au.", "Our list of phases has no other structure of this formula, so none was compared.", "r²SCAN can give a metal moments that are too large, or that the real one lacks, and can choose the wrong order."], "structure": {"cell": {"a": 13.68, "b": 2.753, "c": 9.349, "beta": 130.73}, "sites": [["Ni", "4i", 0.3319, 0, 0.6605], ["Pt", "4i", 0.0278, 0, 0.7328], ["Pt", "4i", 0.2961, 0, 0.9241], ["Pt", "4i", 0.3578, 0, 0.4073], ["Au", "2a", 0, 0, 0]], "relaxed_in": "r²SCAN", "before_relaxation": {"source": "a calculated one from the Alexandria database", "space_group": "C2/m", "cell": {"a": 13.777, "b": 2.787, "c": 9.416, "beta": 131.01}, "sites": [["Ni", "4i", 0.3286, 0, 0.6556], ["Pt", "4i", 0.0287, 0, 0.7336], ["Pt", "4i", 0.2951, 0, 0.9235], ["Pt", "4i", 0.3595, 0, 0.4071], ["Au", "2a", 0, 0, 0]]}}, "values": {"formation_energy_eV_per_atom": -0.035, "energy_above_hull_meV_per_atom": 55, "cohesive_energy_eV_per_atom": 5.24, "band_gap_eV": 0.0, "states_at_fermi_level_per_eV_per_atom": 0.64, "unenhanced_sommerfeld_coefficient_mJ_per_K2_per_mol_of_atoms": 1.5, "density_g_per_cm3": 18.49, "volume_Å3_per_atom": 14.82, "magnetic_order": "antiferromagnetic", "kind_of_order_is_decided_in_this_method": true, "net_moment_μB_per_formula_unit": 0.0, "formation_energy_with_spin_orbit_eV_per_atom": -0.028, "band_gap_with_spin_orbit_eV": 0.0, "states_at_fermi_level_with_spin_orbit_per_eV_per_atom": 0.67, "dimensions_of_bonding": 3, "is_polar": false, "nearest_neighbours_Å": {"Ni–Pt": 2.61, "Pt–Pt": 2.71, "Au–Au": 2.75}, "neighbours": {"Ni": "6 Pt at 2.61 to 2.81 Å, 4 Ni (2 at 2.67 and 2 at 2.75 Å) and 2 Au at 2.78 Å [cuboctahedron]", "Pt1": "2 Ni at 2.68 Å, 9 Pt at 2.71 to 2.96 Å and 1 Au at 2.76 Å [anticuboctahedron]", "Pt2": "9 Pt at 2.72 to 2.85 Å, 2 Au at 2.76 Å and 1 Ni at 2.81 Å [anticuboctahedron]", "Pt3": "3 Ni (1 at 2.61 and 2 at 2.62 Å) and 9 Pt at 2.71 to 3.06 Å [anticuboctahedron]", "Au": "2 Au at 2.75 Å, 6 Pt at 2.76 Å and 4 Ni at 2.78 Å [cuboctahedron]"}, "lowest_mixture_of_other_formulas": [{"formula": "Ni2Pt7", "space_group": "P-31m", "share_of_atoms": 0.667, "formation_energy_eV_per_atom": -0.093, "structure_is_from": "Alexandria"}, {"formula": "NiPt2", "space_group": "I4/mmm", "share_of_atoms": 0.222, "formation_energy_eV_per_atom": -0.125, "structure_is_from": "Alexandria"}, {"formula": "Au", "share_of_atoms": 0.111}], "energy_above_that_mixture_meV_per_atom": 55}, "run_times": {"relaxation_and_ground_state": ["The learned potential PET-OMat, first guess at the structure, which DFT may not use (9 atoms): 8 s on 4 vCPUs (AMD EPYC).", "r²SCAN single point, 5 runs (9 atoms): from 24 s (81 k-points, spin-polarised) to 2.1 min (240 k-points, spin-polarised, light settings) on 4 vCPUs (Intel Xeon), summing to 6.5 min.", "r²SCAN single point, 16 runs (spin-polarised): from 7 s (9 atoms, 300 k-points, light settings) to 56 s (18 atoms, 384 k-points) on 16 vCPUs, summing to 6.0 min.", "r²SCAN relaxation, 4 runs (spin-polarised): from 23 s (9 atoms, 756 k-points, 4 steps) to 56 s (18 atoms, 384 k-points, 5 steps) on 16 vCPUs, summing to 2.4 min.", "r²SCAN single point with band energies (18 atoms, 384 k-points, bands at 261 k-points, spin-polarised): 2.7 min on 16 vCPUs (Intel Xeon).", "r²SCAN single point with density of states (18 atoms, 96 k-points, 768-point k-mesh for the density of states, spin-polarised): 37 s on 16 vCPUs (AMD EPYC).", "r²SCAN+SOC single point with density of states (18 atoms, 96 k-points, 768-point k-mesh for the density of states): 3.2 min on 16 vCPUs (AMD EPYC).", "Together these used 4.4 vCPU-hours."]}}